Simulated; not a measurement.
{"formula": "Pb2ZrTiO6", "space_group": "R3m", "property": "dielectric response", "method": {"name": "r²SCAN perturbation theory, at 0 K", "program": "dft", "known_error": "In our tests of r²SCAN on salts of Pb or Bi, without spin–orbit coupling, the static permittivity was typically 17% from the measured one and up to 68% (12 crystals), and no electronic permittivity under 10 was compared with a measurement."}, "notes": ["r²SCAN can greatly overstate the polar distortion of a salt of Pb or Bi, and the frequencies and the static permittivity may then be well off.", "The indices and the reflectance, at normal incidence, hold well below the gap and above the vibrations, and the polarisability is by Clausius and Mossotti's relation. A single permittivity is a mean over directions, and the single index and the reflectance follow from the mean electronic permittivity. The principal indices are listed lowest first, and the birefringence is their spread.", "Tensors have x along a and y in the plane of a and b, and a Born tensor is that of the atom at its site's listed position, with a row for each direction of the field. An element's sites are numbered in the structure's order.", "The listed frequencies are harmonic, at Γ and transverse, with each degenerate set given once, and a negative one is imaginary. Stability away from Γ wasn't calculated.", "The static permittivity is for a cell that keeps its shape, so it leaves out any part from a piezoelectric strain.", "The remaining notes are on the crystal's structure and ground state.", "In a wide-gap oxide of Ti, V, Nb, Ta, Mo or W, the gap in r²SCAN is typically 0 to 15% below the measured edge of absorption, by our tests."], "caution": "Some of these results are doubtful; see the notes after them.", "structure": {"cell": {"a": 5.735, "c": 14.245}, "sites": [["Pb", "3a", 0, 0, 0], ["Pb", "3a", 0, 0, 0.4975], ["Zr", "3a", 0, 0, 0.7296], ["Ti", "3a", 0, 0, 0.2297], ["O", "9b", 0.1667, 0.8333, 0.2936], ["O", "9b", 0.1768, 0.8232, 0.7987]], "relaxed_in": "r²SCAN", "starting_structure": "a calculated one from the Materials Project"}, "values": {"static_permittivity": 124, "electronic_permittivity": 6.11, "ionic_permittivity": 118, "refractive_index": 2.47, "principal_refractive_indices": [2.408, 2.503, 2.503], "birefringence": 0.094, "reflectance_below_the_gap": 0.18, "electronic_polarisability_Å3_per_formula_unit": 20.3, "static_permittivity_tensor": [[171, 0, 0], [0, 171, 0], [0, 0, 29.9]], "electronic_permittivity_tensor": [[6.26, 0, 0], [0, 6.26, 0], [0, 0, 5.8]], "born_charges_e": [{"site": "Pb1", "mean": 3.47, "tensor": [[3.43, 0, 0], [0, 3.43, 0], [0, 0, 3.56]]}, {"site": "Pb2", "mean": 3.58, "tensor": [[3.73, 0, 0], [0, 3.73, 0], [0, 0, 3.29]]}, {"site": "Zr", "mean": 6.09, "tensor": [[6.37, 0, 0], [0, 6.37, 0], [0, 0, 5.53]]}, {"site": "Ti", "mean": 5.87, "tensor": [[6.15, 0, 0], [0, 6.15, 0], [0, 0, 5.32]]}, {"site": "O1", "mean": -3.19, "tensor": [[-3.94, 1.08, -0.93], [1.08, -2.69, 0.54], [-0.88, 0.51, -2.93]]}, {"site": "O2", "mean": -3.15, "tensor": [[-3.76, 0.89, -0.79], [0.89, -2.73, 0.45], [-0.76, 0.44, -2.97]]}], "infrared_active_frequencies_cm-1": [42, 72, 93, 139, 140, 211, 253, 285, 310, 344, 353, 394, 492, 550, 558, 802], "permittivity_that_each_adds": [42.6, 51.0, 0.0, 1.81, 0.01, 13.2, 5.22, 0.01, 1.45, 0.58, 0.07, 0.0, 1.65, 0.01, 0.4, 0.0], "other_optical_frequencies_cm-1": [-19, 211], "highest_polar_longitudinal_frequency_cm-1": 802}, "measured": ["Measured on PbZr0.5Ti0.5O3 (perovskite, P4mm): electronic permittivity 5.64 (film, spectroscopic ellipsometry).", "Measured on PbZr0.5Ti0.5O3 (alloy, P4mm): refractive index 2.54 (film, ellipsometry at 633 nm).", "Measured on PbZr0.5Ti0.5O3 (alloy): static permittivity 1800.", "Measured on PbZr0.5Ti0.5O3 (alloy, P4mm): static permittivity 641 (298 K, capacitance bridge)."], "ground_state": {"method": "r²SCAN", "program": "dft", "energy_above_hull_meV_per_atom": 31, "magnetic_order": "none"}, "notes_on_the_results": {"notes": ["Of the 118 that the ions add to the mean permittivity, 51.0 comes from the vibration at 72 cm⁻¹ (kinetic energy 46% O and 42% Pb), 42.6 from that at 42 cm⁻¹ (83% Pb and 14% O) and 13.2 from that at 211 cm⁻¹ (58% Zr and 32% O).", "The lowest optical vibration's kinetic energy is 100% O, and the highest one's 99% O.", "The lowest frequency is too near zero to tell whether the crystal would distort, since for such a vibration a real one under 32 cm⁻¹ can't be told from an imaginary one.", "By site, the lowest vibration's kinetic energy is 59% O2 and 41% O1.", "The remaining notes are on the crystal's structure and ground state.", "Another structure of this formula, one from the Materials Project in space group P4mm, lies 10 meV per atom below the crystal."]}, "run_times": {"this_property": ["r²SCAN DFPT Γ-point phonons, permittivity and Born charges with their ground state (10 atoms, 4×4×4 k-mesh, 4×4×4 k-mesh for the density and further k-points of its own for the field's response): 17 s on 16 vCPUs (AMD EPYC).", "r²SCAN DFPT Γ-point phonons with their ground state (10 atoms, 320 k-points): 36 s on 16 vCPUs (AMD EPYC).", "Together these used 14 vCPU-minutes."]}}